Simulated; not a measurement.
{"formula": "C10H10Cl3MnN2O", "space_group": "P-1", "property": "effective masses", "method": {"name": "r²SCAN+rVV10 without spin–orbit coupling or phonons, as the bare bands' conductivity masses, averaged over each edge's carriers at 300 K", "program": "The DFT code and BoltzTraP2 26.3.1"}, "notes": ["A carrier's mass is the harmonic mean over directions.", "The distance to the next band is the least at one k-point, among the states within 0.1 eV of the edge.", "The moments are held in their order, which a real crystal may have lost at 300 K. Another order, even of nearly the same energy, can halve or double a heavy mass.", "Values are capped at 50 mₑ. A heavier mass is only rough, and the interpolation's noise can make it far too light.", "The remaining notes are on the crystal's structure and ground state.", "Without a U, the gap in r²SCAN+rVV10 of a compound with moments on an open d shell can be several times too narrow.", "r²SCAN+rVV10 can choose the wrong magnetic order, or give one to a crystal that really has none."], "caution": "Some of these results are doubtful; see the notes after them.", "structure": {"cell": {"a": 6.508, "b": 9.802, "c": 10.033, "alpha": 83.36, "beta": 72.58, "gamma": 79.26}, "sites": [["N", "2i", 0.2333, 0.3765, 0.1775], ["N", "2i", 0.2544, 0.2272, 0.408], ["H", "2i", 0.2105, 0.3797, 0.978], ["H", "2i", 0.2251, 0.6341, 0.9274], ["H", "2i", 0.2599, 0.034, 0.514], ["H", "2i", 0.2575, 0.7687, 0.1161], ["H", "2i", 0.2719, 0.6462, 0.3434], ["H", "2i", 0.271, 0.5302, 0.5304], ["H", "2i", 0.2945, 0.1185, 0.729], ["H", "2i", 0.2938, 0.3731, 0.7376], ["H", "2i", 0.3482, 0.9392, 0.9089], ["H", "2i", 0.3332, 0.8403, 0.7996], ["Mn", "2i", 0.2106, 0.1693, 0.2285], ["C", "2i", 0.2246, 0.4434, 0.055], ["C", "2i", 0.2329, 0.5841, 0.0284], ["C", "2i", 0.2518, 0.4473, 0.2802], ["C", "2i", 0.2513, 0.6583, 0.1328], ["C", "2i", 0.2598, 0.3645, 0.4097], ["C", "2i", 0.2671, 0.1424, 0.5204], ["C", "2i", 0.2609, 0.5893, 0.26], ["C", "2i", 0.2726, 0.4198, 0.5277], ["C", "2i", 0.2844, 0.1908, 0.6405], ["C", "2i", 0.285, 0.3314, 0.6444], ["O", "2i", 0.4237, 0.858, 0.8564], ["Cl", "2i", 0.1833, 0.1315, 0.0155], ["Cl", "2i", 0.1929, 0.7522, 0.6694], ["Cl", "2i", 0.2135, 0.9473, 0.3039]], "relaxed_in": "r²SCAN+rVV10", "starting_structure": "a measured one from the Crystallography Open Database"}, "values": {"electron_mass_mₑ": 6.9, "electron_masses_by_direction_mₑ": {"at 13° from [011]": 4.2, "at 14° from [01−1]": 5.0, "normal to the bc plane": "over 50"}, "electron_density_of_states_mass_mₑ": 6.6, "effective_density_of_conduction_states_at_300_K_per_cm3": 4.2e+20, "distance_to_the_next_conduction_band_of_its_spin_eV": 0.0, "hole_mass_mₑ": "over 50", "hole_masses_by_direction_mₑ": {"at 15° from [111]": 40, "at 17° from [1−11]": "over 50", "at 9° from [10−1]": "over 50"}, "hole_density_of_states_mass_mₑ": 14, "effective_density_of_valence_states_at_300_K_per_cm3": 1.3e+21, "distance_to_the_next_valence_band_of_its_spin_eV": 0.0}, "ground_state": {"method": "r²SCAN+rVV10", "program": "dft", "energy_above_hull_meV_per_atom": 205, "magnetic_order": "antiferromagnetic"}, "notes_on_the_results": {"notes": ["Electrons: 4.24 mₑ at 13° from [011], 5.02 at 14° from [01−1] and over 100000 normal to the bc plane, with a harmonic mean of 6.89. Their density-of-states mass, with all bands and valleys, is 6.55 mₑ. At the edge's own wavevector, the next band of its spin lies 0.02 eV higher. Among the states within 0.1 eV of the edge, that vertical distance falls to zero.", "Holes: 39.6 mₑ at 15° from [111], 55 at 17° from [1−11] and 83 at 9° from [10−1], with a harmonic mean of 54. Their density-of-states mass, with all bands and valleys, is 13.7 mₑ. At the edge's own wavevector, the next band of its spin lies 0.04 eV lower. Among the states within 0.1 eV of the edge, that vertical distance falls to zero.", "The gap of these bands, 1.10 eV, is well under HSE06's, 2.57, but HSE06 can overstate the gaps of such compounds, so either may be the nearer.", "The magnetic cell is twice as large as the crystal's primitive cell. That folds the bands, so the next band can be the same one, brought from another wavevector.", "The remaining notes are on the crystal's structure and ground state.", "Its volume ends 5% smaller than in the measured structure from which it began. The calculation leaves out thermal and zero-point expansion."], "on_the_method": {"known_error": "We have no test on magnets or on crystals of molecules or on bands as narrow as its electrons' and holes', whose masses depend strongly on the functional, and whose real carriers often hop as small polarons."}}, "run_times": {"this_property": ["r²SCAN+rVV10 single point with band energies, 7 runs (108 atoms, 36 k-points, spin-polarised): from 27 s (bands at 1 k-point) to 7.4 min (bands at 160 k-points) on 16 vCPUs, summing to 25 min.", "BoltzTraP2, band interpolation and Boltzmann transport (108 atoms, 8 bands, 175 irreducible k-points): 2 s on 4 vCPUs (Intel Xeon).", "Together these used 6.5 vCPU-hours."]}}